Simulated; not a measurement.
{"formula": "Rb2Au2ThSe4", "space_group": "C2/m", "property": "Mössbauer parameters", "of": {"nucleus": "197Au"}, "method": {"name": "r²SCAN+rVV10", "program": "dft", "known_error": "Those of linear gold(I) were 11 to 38% too small, and those of square-planar gold(III) up to 1.9 mm/s off, most of all where the measured one is near zero."}, "notes": ["Spin–orbit coupling is left out, which can move the gradients at and beside Au and Th. In our tests it moved some heavy elements' by next to nothing, and Bi's in Bi₂Se₃ by over half."], "caution": "The crystal's structure or ground state is in some doubt; see the notes after the results.", "values": {"sites": {"Au": {"isomer_shift_mm_per_s": null, "quadrupole_splitting_mm_per_s": 2.06, "Vzz_1e21_V_per_m2": 19.4, "asymmetry": 0.09, "Vzz_axis": "at 67° to its shortest bond (to Se)"}}}, "structure": {"cell": {"a": 15.439, "b": 4.275, "c": 8.15, "beta": 109.26}, "sites": [["Rb", "4i", 0.1356, 0, 0.577], ["Au", "4i", 0.3302, 0, 1.0019], ["Th", "2a", 0, 0, 0], ["Se", "4i", 0.1975, 0, 0.1969], ["Se", "4i", 0.4887, 0, 0.2449]], "relaxed_in": "r²SCAN+rVV10", "starting_structure": "a calculated one from the Alexandria database"}, "ground_state": {"method": "r²SCAN+rVV10", "program": "dft", "energy_above_hull_meV_per_atom": 53, "magnetic_order": "none"}, "notes_on_the_results": {"notes": ["The parameters are for atoms at rest. Velocities are for the γ ray of 77.3 keV. The splitting has the sign of eQVzz, for the ground level's tabulated quadrupole moment Q of +547 mb (Stone, IAEA, INDC(NDS)-0833, 2021).", "At Au the isomer shift comes out as −1.37 mm/s.", "By Löwdin's projections in the DFT code, Au's d orbitals hold 9.75 electrons, and dxy + dx²−y² − (dxz + dyz)/2 − dz² is 0.00, with z along the axis of Vzz. These counts move charge from anions to cations, so they compare only between sites with like neighbours, and to about 0.03 electron. A positive imbalance makes Vzz more positive, but uneven p orbitals, which aren't counted, often outweigh it.", "The isomer shift is against a source in Pt, from the density at the nucleus by a straight line that is fitted to the measured shifts of 12 sites. It misses those by nearly a fifth of their range, so the shift isn't given as a value.", "The remaining notes are on the crystal's structure and ground state.", "The crystal's relaxation moved far from the starting structure.", "At its size, the gap in r²SCAN+rVV10 is typically 20 to 40% too narrow, by our tests, and can be under half the real one."]}, "run_times": {"this_property": ["r²SCAN+rVV10 single point with electric field gradients (9 atoms, 160 k-points): 42 s on 4 vCPUs (Intel Xeon).", "r²SCAN+rVV10 single point (9 atoms, 160 k-points): 56 s on 4 vCPUs (Intel Xeon).", "Together these used 6.5 vCPU-minutes."]}}